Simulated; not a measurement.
{"formula": "LaRhGe2", "space_group": "Cmcm", "property": "surface energy and work function", "of": {"face": "(0 0 1)", "termination": "LaRhGe2, with LaRhGe2 at 2.18 Å beneath it as cut"}, "method": {"name": "r²SCAN on a slab", "program": "dft", "known_error": "In our r²SCAN tests, work functions were 0.2 eV too low on average and up to 0.7 (37 faces of 16 crystals), and five elements' mean surface energies within 21% of measurement; compounds' are untested."}, "notes": ["The surface stress is rough: in our test on one face of a metal, it went from 0.8 to 1.9 N/m with the mesh and the thickness.", "The cut breaks 15.8 La–Ge (3.28 to 3.31 Å), 10.5 La–Rh (3.34 Å), 5.3 Rh–Ge (2.48 Å) and 2.6 Ge–Ge (2.60 Å) bonds per nm², for the two new faces together.", "The slab is bare and stoichiometric. A learned potential (PET-OMat) chose its cut and starting positions, from which r²SCAN relaxed it. A reconstruction may have been missed, and no other thickness was tried."], "caution": "The crystal's structure or ground state is in some doubt; see the notes after the results.", "structure": {"cell": {"a": 4.403, "b": 17.262, "c": 4.356}, "sites": [["La", "4c", 0, 0.1083, 0.25], ["Rh", "4c", 0, 0.3189, 0.25], ["Ge", "4c", 0, 0.4586, 0.25], ["Ge", "4c", 0, 0.7499, 0.25]], "relaxed_in": "r²SCAN", "starting_structure": "a calculated one from the Materials Project", "slab": {"atoms": 24, "thickness_A": 13.1, "surface_cell": {"a": 4.4, "b": 8.91, "gamma": 75.7}}}, "values": {"surface_energy_J_per_m2": 1.12, "work_function_eV": 3.86, "tensile_surface_stress_averaged_over_directions_N_per_m": 1.8, "outer_atoms_move_out_from_slab_middle_A": {"La": -0.17, "Rh": -0.04, "Ge": {"least": -0.12, "greatest": 0.1}}}, "ground_state": {"method": "r²SCAN", "program": "dft", "energy_above_hull_meV_per_atom": 0, "magnetic_order": "none"}, "notes_on_the_results": {"notes": ["The remaining notes are on the crystal's structure and ground state.", "Learned potentials relaxed some other structures of this formula and put them higher, and DFT didn't calculate them, so one may still be lower."]}, "run_times": {"this_property": ["The learned potential PET-OMat, first guess at the structure, which DFT may not use (8 atoms): 13 s on 4 vCPUs (AMD EPYC).", "The learned potential PET-OMat, screening and relaxations of candidate slabs, 3 runs (at most 112 atoms): from 26 s (1 face) to 4.0 min (13 faces) on 16 vCPUs, summing to 4.9 min.", "r²SCAN relaxation in a fixed cell, 3 runs (cell with vacuum): from 24 s (16 atoms, 81 k-points, 4 steps) to 2.1 min (32 atoms, 24 k-points, 6 steps) on 16 vCPUs (AMD EPYC), summing to 4.5 min.", "r²SCAN single point, 6 runs: from 21 s (8 atoms, 1,365 k-points) to 72 s (32 atoms, 54 k-points, cell with vacuum) on 16 vCPUs (AMD EPYC), summing to 4.1 min.", "Together these used 3.6 vCPU-hours.", "These runs were for 3 cuts of its faces together."]}}